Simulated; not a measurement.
{"material": "amorphous Hf₉₅Al₅ oxide", "family": "amorphous high-κ oxides", "design": {"base": "Hf", "second": "Al", "second_percent": 5, "third": null, "third_percent": 0, "fourth": null, "fourth_percent": 0, "nitrogen": 0}, "nominal_atomic_percent": {"Al": 1.68, "Hf": 31.93, "O": 66.39}, "method": "One cell of this glass, which learned potentials quenched from the melt and DFT then relaxed. One cell's values scatter about the glass's. Springs kept the hot anions from pairing. So fast a quench leaves more disorder than a real glass has, and the composition may really crystallise or unmix. VASP then calculated the cells in r²SCAN+rVV10 at one k-point, without spin. A cell counts as relaxed if no force is over 0.15 eV/Å. A learned potential proposes how the ions follow a strain or a field, and directions in which it slides are pinned. That can leave one cell's modulus a fifth too high. The moduli are Voigt's averages, an upper bound. Neighbours are counted within 1.32 times the cation's usual distance to its three nearest anions, and their means are over the cations. The mean bond length averages each kind of bond's median. The formation energy is from the elements' crystals and molecules, whose runs had their own cutoff and k-meshes, with no correction. The electrons' responses are plain r²SCAN's. The spectrum is of independent electrons on a finer mesh, with the empty bands raised by HSE06's shift. Tauc's line is fitted where α is 30,000 to 200,000 per cm, and no gap is given where it ends well below the cells' lowest transitions. The index is at 633 nm, from ε∞ in a finite field, with that spectrum's dispersion.", "check_against_measurements": {"summary": "Against measurements on dense films and bulk glasses of oxides and oxynitrides, this method's mean error, and its root-mean-square error in a change, were: density 1% low and 5% (45 cases); Young's modulus 18% low and 21% (29 cases); index 1% high and 3% (34 cases); dielectric constant κ 3% low and 37% (76 cases); Tauc gap 13% low and 23% (31 cases, and 1 with no value). Over amorphous materials of all sorts, they were 1% high and 2% for 50 bond lengths, and 1% high and 13% for 53 coordination numbers. No formation energy or thermal conductivity was compared.", "properties": {"density": {"bar": "met", "least_change_taken_as_resolved": "12%"}, "Young's modulus": {"bar": "missed, with an error in a change of 21% (23% among films), against a bar of 11% and 64% for predicting no change", "least_change_taken_as_resolved": "26%"}, "refractive index": {"bar": "missed, with an error in a change of 4.1% among films, against a bar of 3.5% and 19% for predicting no change", "least_change_taken_as_resolved": "7%"}, "dielectric constant κ": {"bar": "missed, with an error in a change of 37% (45% among films), against a bar of 15% and 90% for predicting no change", "least_change_taken_as_resolved": "57%"}, "Tauc gap": {"bar": "missed, with an error in a change of 23%, against a bar of 9% and 39% for predicting no change", "least_change_taken_as_resolved": "26%"}, "mean bond length": {"bar": "missed, with an error in a change of 2.7% among films, against a bar of 2% and 22% for predicting no change", "least_change_taken_as_resolved": "4%"}, "mean coordination number": {"bar": "missed, with an error in a change of 13% (15% among films), against a bar of 10% and 69% for predicting no change", "least_change_taken_as_resolved": "17%"}}}, "atoms_in_the_cell": {"Al": 2, "Hf": 32, "O": 67}, "density_g_per_cm3": 8.998, "youngs_modulus_gpa": 147.821, "mean_coordination": 6.265, "mean_bond_length_angstrom": 2.087, "formation_energy_ev_per_atom": -3.7, "static_dielectric_constant": 16.144, "refractive_index": 2.053, "tauc_gap_ev": 5.664, "bulk_modulus_gpa": 136.797, "shear_modulus_gpa": 55.997, "electronic_dielectric_constant": 4.1, "hse06_gap_between_levels_at_gamma_ev": 5.649, "failures": [], "structure_from_the_learned_potential": {"cubic_cell_side_angstrom": 10.838, "positions_angstrom": {"Al": [[0.633, 0.24, 7.039], [1.004, 6.069, 6.281]], "Hf": [[2.249, 4.703, 3.225], [4.94, 7.14, 1.894], [3.42, 3.928, 10.472], [3.934, 5.535, 6.102], [8.911, 4.352, 8.647], [9.966, 10.435, 2.791], [3.973, 9.51, 7.304], [7.172, 0.951, 8.0], [5.074, 9.766, 4.329], [10.307, 8.356, 8.791], [6.449, 3.256, 10.499], [1.354, 7.982, 3.934], [4.741, 0.151, 10.2], [2.236, 1.637, 1.825], [10.245, 3.082, 4.474], [4.552, 2.251, 5.17], [10.547, 1.052, 9.947], [0.935, 5.575, 9.327], [7.924, 7.871, 2.968], [4.564, 6.788, 9.533], [7.784, 1.016, 4.872], [2.127, 9.121, 0.09], [7.785, 6.88, 10.247], [1.473, 3.165, 7.207], [2.138, 0.304, 4.767], [9.559, 8.831, 5.669], [10.73, 6.948, 1.402], [7.056, 4.222, 2.629], [6.815, 3.914, 6.289], [6.982, 7.255, 6.711], [10.043, 3.343, 1.217], [7.896, 10.394, 0.083]], "O": [[0.838, 6.153, 2.963], [8.761, 8.008, 7.379], [8.702, 8.714, 10.081], [6.656, 6.173, 2.793], [5.875, 8.576, 2.928], [0.423, 9.737, 4.634], [3.062, 9.312, 4.043], [2.859, 3.639, 1.562], [9.653, 2.949, 9.997], [2.774, 2.104, 6.142], [6.446, 7.311, 8.699], [0.009, 7.279, 5.399], [5.89, 5.841, 5.753], [2.134, 10.199, 6.714], [5.571, 3.981, 1.285], [8.213, 9.551, 1.857], [8.702, 6.823, 1.295], [5.022, 4.761, 9.538], [5.968, 6.726, 0.267], [7.937, 5.363, 7.148], [0.72, 4.364, 5.406], [9.34, 1.426, 3.531], [0.749, 3.169, 2.864], [5.43, 10.731, 8.227], [9.593, 0.52, 0.912], [9.585, 6.27, 9.336], [1.072, 0.442, 2.876], [9.162, 4.171, 3.065], [6.701, 1.191, 10.172], [0.773, 2.072, 0.524], [6.072, 0.586, 3.917], [10.471, 9.719, 7.301], [7.319, 3.015, 8.273], [3.47, 6.178, 2.635], [8.147, 10.832, 6.545], [3.035, 0.082, 0.713], [1.921, 3.585, 9.245], [8.562, 9.977, 4.251], [0.713, 1.491, 8.236], [7.944, 3.052, 1.162], [5.593, 8.796, 6.009], [0.43, 1.431, 5.661], [10.022, 8.187, 3.031], [7.658, 4.867, 10.146], [3.777, 7.938, 0.35], [2.322, 5.078, 7.265], [4.833, 3.745, 6.701], [2.417, 6.609, 5.154], [0.08, 5.029, 0.523], [8.617, 2.901, 5.675], [3.598, 4.173, 4.58], [10.737, 4.416, 7.856], [4.179, 0.16, 5.687], [3.411, 9.641, 9.254], [3.352, 1.518, 3.568], [2.785, 5.865, 10.08], [1.306, 8.569, 1.858], [6.332, 3.368, 4.277], [0.723, 7.498, 10.421], [0.556, 9.968, 9.848], [4.004, 7.381, 7.607], [5.984, 9.774, 0.224], [8.814, 0.358, 9.144], [0.79, 7.016, 7.872], [6.321, 1.777, 6.263], [4.427, 2.197, 10.297], [8.015, 7.568, 4.96]]}}, "structure_relaxed_by_dft": {"cubic_cell_side_angstrom": 10.806, "positions_angstrom": {"Al": [[0.623, 0.242, 7.008], [0.998, 6.059, 6.269]], "Hf": [[2.225, 4.684, 3.246], [4.932, 7.107, 1.909], [3.432, 3.936, 10.466], [3.922, 5.519, 6.104], [8.889, 4.351, 8.62], [9.935, 10.407, 2.775], [3.961, 9.474, 7.261], [7.146, 0.936, 7.965], [5.04, 9.75, 4.299], [10.28, 8.333, 8.771], [6.43, 3.24, 10.442], [1.334, 7.961, 3.925], [4.726, 0.136, 10.156], [2.251, 1.626, 1.806], [10.209, 3.079, 4.464], [4.54, 2.242, 5.147], [10.528, 1.052, 9.906], [0.947, 5.551, 9.303], [7.899, 7.854, 2.972], [4.56, 6.789, 9.516], [7.751, 1.021, 4.839], [2.123, 9.084, 0.094], [7.763, 6.86, 10.229], [1.479, 3.156, 7.196], [2.118, 0.323, 4.743], [9.513, 8.829, 5.663], [10.694, 6.928, 1.399], [7.019, 4.196, 2.603], [6.786, 3.909, 6.274], [6.957, 7.23, 6.697], [10.013, 3.313, 1.212], [7.882, 10.37, 0.081]], "O": [[0.826, 6.137, 2.959], [8.723, 7.995, 7.378], [8.698, 8.687, 10.08], [6.637, 6.149, 2.8], [5.87, 8.554, 2.926], [0.398, 9.731, 4.619], [3.04, 9.286, 4.032], [2.847, 3.626, 1.579], [9.626, 2.939, 9.958], [2.74, 2.085, 6.089], [6.433, 7.316, 8.687], [0.003, 7.271, 5.397], [5.878, 5.808, 5.73], [2.123, 10.174, 6.685], [5.528, 3.982, 1.258], [8.202, 9.524, 1.844], [8.67, 6.796, 1.303], [5.022, 4.765, 9.494], [5.951, 6.693, 0.275], [7.913, 5.358, 7.133], [0.732, 4.363, 5.373], [9.309, 1.427, 3.513], [0.735, 3.152, 2.857], [5.406, 10.686, 8.183], [9.571, 0.544, 0.91], [9.561, 6.246, 9.311], [1.067, 0.453, 2.856], [9.117, 4.156, 3.043], [6.666, 1.176, 10.12], [0.786, 2.063, 0.51], [6.036, 0.61, 3.884], [10.447, 9.69, 7.287], [7.3, 3.0, 8.256], [3.449, 6.158, 2.645], [8.14, 10.796, 6.512], [3.041, 0.062, 0.703], [1.935, 3.569, 9.226], [8.502, 9.941, 4.221], [0.732, 1.486, 8.206], [7.901, 3.021, 1.138], [5.57, 8.767, 5.97], [0.395, 1.441, 5.642], [9.996, 8.168, 3.034], [7.64, 4.851, 10.121], [3.764, 7.904, 0.38], [2.308, 5.07, 7.263], [4.808, 3.72, 6.699], [2.405, 6.581, 5.134], [0.084, 5.009, 0.523], [8.586, 2.901, 5.669], [3.603, 4.15, 4.569], [10.713, 4.401, 7.817], [4.172, 0.166, 5.673], [3.417, 9.55, 9.22], [3.354, 1.507, 3.543], [2.789, 5.855, 10.069], [1.287, 8.555, 1.859], [6.321, 3.344, 4.26], [0.729, 7.473, 10.392], [0.567, 9.942, 9.82], [4.018, 7.323, 7.558], [5.97, 9.727, 0.215], [8.792, 0.351, 9.111], [0.794, 7.001, 7.854], [6.305, 1.769, 6.245], [4.408, 2.187, 10.259], [7.999, 7.537, 4.959]]}}, "run_times": ["melt and quench on the learned potential PET-MAD-S 1.6 (with VASP's single points, to correct its pressure), 3 runs (101 atoms): 6,674 to 7,346 s each on 4 vCPUs (AMD EPYC).", "r²SCAN+rVV10 relaxation in VASP, 6 runs (99 to 101 atoms): 269 to 659 s each on 16 vCPUs (AMD EPYC, Intel Xeon).", "r²SCAN response to a field in VASP, 4 runs (101 atoms): 772 to 1,268 s each on 16 vCPUs (AMD EPYC, Intel Xeon).", "r²SCAN+rVV10 force constants in VASP, 4 runs (101 atoms): 561 to 758 s each on 16 vCPUs (AMD EPYC).", "r²SCAN+rVV10 elastic constants in VASP, 6 runs (99 to 101 atoms): 728 to 1,464 s each on 16 vCPUs (AMD EPYC, Intel Xeon).", "HSE06 levels in VASP, 4 runs (101 atoms): 151 to 375 s each on 16 vCPUs (AMD EPYC, Intel Xeon).", "r²SCAN optical spectrum in VASP, 4 runs (101 atoms): 774 to 1,118 s each on 16 vCPUs (AMD EPYC, Intel Xeon).", "melt and quench on the learned potential PET-MAD-S 1.6, 3 runs (99 to 101 atoms): 3,084 to 4,053 s each on 4 vCPUs (Intel Xeon)."]}